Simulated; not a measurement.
{"formula": "Y3Zn2Al7", "space_group": "R-3m", "property": "electric field gradients and quadrupole couplings", "method": {"name": "r²SCAN", "program": "dft", "known_error": "In our tests on 74 crystals, 83 quadrupole couplings of various elements lay typically 10% from the measured ones, and within 25% four times in five, though small ones can be far off."}, "notes": ["The gradients are for atoms at rest. Vzz is the tensor's principal value of largest size. A coupling is the size of eQVzz/h, for the isotope's tabulated quadrupole moment Q (Stone, IAEA, INDC(NDS)-0833, 2021). A site's number counts its element's sites in the structure's order."], "caution": "Some of these results are doubtful; see the notes after them.", "structure": {"cell": {"a": 5.519, "c": 25.744}, "sites": [["Y", "3a", 0, 0, 0], ["Y", "6c", 0, 0, 0.1412], ["Zn", "6c", 0, 0, 0.3351], ["Al", "3b", 0, 0, 0.5], ["Al", "18h", 0.1637, 0.8363, 0.252]], "relaxed_in": "r²SCAN", "starting_structure": "a calculated one from the Alexandria database"}, "values": {"sites": {"Y1": {"Vzz_1e21_V_per_m2": -0.74, "asymmetry": 0.0}, "Y2": {"Vzz_1e21_V_per_m2": 0.28, "asymmetry": 0.0}, "Zn": {"Vzz_1e21_V_per_m2": -2.41, "asymmetry": 0.0, "isotope": "67Zn", "quadrupole_coupling_size_MHz": 7.12, "highest_NQR_line_MHz": 2.13}, "Al1": {"Vzz_1e21_V_per_m2": 0.87, "asymmetry": 0.0, "Vzz_axis": "along c", "isotope": "27Al", "quadrupole_coupling_size_MHz": 3.09, "highest_NQR_line_MHz": 0.926}, "Al2": {"Vzz_1e21_V_per_m2": -0.74, "asymmetry": 0.95, "Vzz_axis": "at right angles to c", "isotope": "27Al", "quadrupole_coupling_size_MHz": 2.63, "highest_NQR_line_MHz": 0.7}}}, "ground_state": {"method": "r²SCAN", "program": "dft", "energy_above_hull_meV_per_atom": 30, "magnetic_order": "none"}, "notes_on_the_results": {"notes": ["By Löwdin's projections, Al1's p orbital along the axis of Vzz holds 0.67 electrons, and the two across it 0.82 each on average; Al2's p orbital along the axis of Vzz holds 0.87 electrons, and the two across it 0.83 each on average. These counts move charge from anions to cations, so they compare only between sites with like neighbours, and to about 0.03 electron. In our tests an imbalance of under 0.2 electron followed the gradient poorly.", "At Y1, Y2 and Zn, a coarser mesh of k-points may change the gradient by up to a quarter, or by 0.04 × 10²¹ V/m² where it is small.", "Where the asymmetry is near 1, Vzz's sign and axis say little."]}, "run_times": {"this_property": ["r²SCAN single point with electric field gradients (12 atoms, 864 k-points): 7 s on 16 vCPUs (AMD EPYC).", "r²SCAN single point with electric field gradients (12 atoms, 500 k-points): 15 s on 4 vCPUs (AMD EPYC).", "r²SCAN single point (12 atoms, 500 k-points): 16 s on 4 vCPUs (AMD EPYC).", "Together these used 3.9 vCPU-minutes."]}}